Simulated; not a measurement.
{"formula": "Y2CoPt3Ga4", "space_group": "P-4m2", "property": "electric field gradients and quadrupole couplings", "method": {"name": "r²SCAN", "program": "dft", "known_error": "These runs use the DFT code's usual PAW data, as the ground state did."}, "notes": ["The gradients are for atoms at rest. Vzz is the tensor's principal value of largest size. A coupling is the size of eQVzz/h, for the isotope's tabulated quadrupole moment Q (Stone, IAEA, INDC(NDS)-0833, 2021). A site's number counts its element's sites in the structure's order.", "Spin–orbit coupling is left out, which can move the gradients at and beside Pt. In our tests it moved some heavy elements' by next to nothing, and Bi's in Bi₂Se₃ by over half.", "The remaining notes are on the crystal's structure and ground state.", "r²SCAN puts the magnetic metals Cr, Fe and Co too low in energy beside many of their compounds, so one that has been made can seem unstable, most of all where that element is among its competing phases.", "r²SCAN can give a metal moments that are too large, or that the real one lacks, and can choose the wrong order."], "caution": "Some of these results are doubtful; see the notes after them.", "structure": {"cell": {"a": 4.112, "c": 10.59}, "sites": [["Y", "2g", 0, 0.5, 0.2404], ["Co", "1a", 0, 0, 0], ["Pt", "1b", 0.5, 0.5, 0], ["Pt", "2g", 0, 0.5, 0.6403], ["Ga", "1c", 0.5, 0.5, 0.5], ["Ga", "1d", 0, 0, 0.5], ["Ga", "2g", 0, 0.5, 0.8736]], "relaxed_in": "r²SCAN", "starting_structure": "a calculated one from the Alexandria database"}, "values": {"sites": {"Y": {"Vzz_1e21_V_per_m2": 3.66, "asymmetry": 0.15}, "Co": {"Vzz_1e21_V_per_m2": null}, "Pt1": {"Vzz_1e21_V_per_m2": 8.66, "asymmetry": 0.21, "Vzz_axis": "along c"}, "Pt2": {"Vzz_1e21_V_per_m2": -6.5, "asymmetry": 0.06, "Vzz_axis": "along c (towards a neighbouring Ga)"}, "Ga1": {"Vzz_1e21_V_per_m2": -3.01, "asymmetry": 0.03, "isotope": "69Ga", "quadrupole_coupling_size_MHz": 12.5, "highest_NQR_line_MHz": 6.23}, "Ga2": {"Vzz_1e21_V_per_m2": -3.24, "asymmetry": 0.01, "isotope": "69Ga", "quadrupole_coupling_size_MHz": 13.4, "highest_NQR_line_MHz": 6.7}, "Ga3": {"Vzz_1e21_V_per_m2": -2.53, "asymmetry": 0.81, "isotope": "69Ga", "quadrupole_coupling_size_MHz": 10.4, "highest_NQR_line_MHz": 5.77}}}, "ground_state": {"method": "r²SCAN", "program": "dft", "energy_above_hull_meV_per_atom": 46, "magnetic_order": "antiferromagnetic"}, "notes_on_the_results": {"notes": ["In 10²¹ V/m², Vzz comes out as +0.46 (asymmetry 0.12) at Co. That isn't given as a value, since it changes much with the k-points.", "By Löwdin's projections in the DFT code, Pt1's d orbitals hold 8.98 electrons, and dxy + dx²−y² − (dxz + dyz)/2 − dz² is −0.04, with z along the axis of Vzz; Pt2's d orbitals hold 9.02 electrons, and dxy + dx²−y² − (dxz + dyz)/2 − dz² is +0.02, with z along the axis of Vzz. These counts move charge from anions to cations, so they compare only between sites with like neighbours, and to about 0.03 electron. A positive imbalance makes Vzz more positive, but uneven p orbitals, which aren't counted, often outweigh it.", "The gradient at Pt1 and Pt2 is what is left of large parts that cancel.", "At Y, Ga1, Ga2 and Ga3, a coarser mesh of k-points may change the gradient by up to a quarter, or by 0.04 × 10²¹ V/m² where it is small.", "We haven't compared a gradient at Pt1 and Pt2 with measurement, so the known error doesn't cover it.", "The gradients are those of the magnetic state, whose order, uneven filling of the orbitals or slight distortion can give a site a gradient or an asymmetry that the structure's symmetry forbids. Where it makes a site's atoms differ, the largest is given. Vzz runs from −2.53 to +2.37 at Ga3. An NQR line leaves out the hyperfine field of that order, which would split it.", "Where the asymmetry is near 1, Vzz's sign and axis say little."]}, "run_times": {"this_property": ["r²SCAN single point with electric field gradients (20 atoms, 520 k-points, spin-polarised): 8.6 min on 16 vCPUs (Intel Xeon).", "r²SCAN single point with electric field gradients on a coarser k-mesh as a check (20 atoms, 270 k-points, spin-polarised): 5.3 min on 16 vCPUs (Intel Xeon).", "r²SCAN single point (20 atoms, 240 k-points, spin-polarised): 1.9 min on 16 vCPUs (AMD EPYC).", "Together these used 4.2 vCPU-hours."]}}